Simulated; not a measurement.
{"formula": "C10H16AgF6N4P", "space_group": "C2/c", "property": "effective masses", "method": {"name": "r²SCAN+rVV10 without spin–orbit coupling or phonons, as the bare bands' conductivity masses, averaged over each edge's carriers at 300 K", "program": "The DFT code and BoltzTraP2 26.3.1", "known_error": "We have no test on crystals of molecules, whose masses depend strongly on the functional, and whose real carriers often hop as small polarons."}, "notes": ["A carrier's mass is the harmonic mean over directions.", "The distance to the next band is the least at one k-point, among the states within 0.1 eV of the edge.", "Values are capped at 50 mₑ. A heavier mass is only rough, and the interpolation's noise can make it far too light.", "Coordinates of k are in the reciprocal axes of the conventional cell.", "The remaining notes are on the crystal's structure and ground state.", "r²SCAN+rVV10 puts Cu's and Ag's filled d levels too high, so such a compound's gap is typically 0.6 to 1.1 eV too narrow, and can close."], "values": {"electron_mass_mₑ": 1.1, "electron_masses_by_direction_mₑ": {"along c": 0.38, "along b": 23, "normal to the bc plane": "over 50"}, "electron_density_of_states_mass_mₑ": 3.6, "effective_density_of_conduction_states_at_300_K_per_cm3": 1.7e+20, "conduction_bottom_at": "zone-boundary point k = (0, 1, 0)", "distance_to_the_next_conduction_band_eV": 1.35, "hole_mass_mₑ": 1.2, "hole_masses_by_direction_mₑ": {"along c": 0.41, "along b": "over 50", "normal to the bc plane": "over 50"}, "hole_density_of_states_mass_mₑ": 3.7, "effective_density_of_valence_states_at_300_K_per_cm3": 1.8e+20, "valence_top_at": "zone-boundary point k = (0, 1, 0)", "distance_to_the_next_valence_band_eV": 0.62}, "structure": {"cell": {"a": 11.066, "b": 21.334, "c": 6.722, "beta": 112.53}, "sites": [["Ag", "4a", 0, 0, 0], ["C", "8f", 0.0889, 0.0871, 0.0466], ["C", "8f", 0.109, 0.1535, 0.549], ["C", "8f", 0.1234, 0.1913, 0.0723], ["C", "8f", 0.1825, 0.4488, 0.8493], ["C", "8f", 0.242, 0.1629, 0.1317], ["P", "4e", 0, 0.3564, 0.25], ["N", "8f", 0.0316, 0.1441, 0.0217], ["N", "8f", 0.2184, 0.0994, 0.1137], ["H", "8f", 0.0974, 0.24, 0.0688], ["H", "8f", 0.1277, 0.201, 0.5098], ["H", "8f", 0.1478, 0.449, 0.9807], ["H", "8f", 0.1485, 0.1203, 0.4666], ["H", "8f", 0.1013, 0.4398, 0.6977], ["H", "8f", 0.1569, 0.1461, 0.722], ["H", "8f", 0.1605, 0.3183, 0.8126], ["H", "8f", 0.2266, 0.4939, 0.8426], ["F", "8f", 0.0332, 0.3557, 0.0349], ["F", "8f", 0.1094, 0.3029, 0.3557], ["F", "8f", 0.1091, 0.41, 0.3536]], "relaxed_in": "r²SCAN+rVV10", "starting_structure": "a measured one from the Crystallography Open Database"}, "ground_state": {"method": "r²SCAN+rVV10", "program": "dft", "energy_above_hull_meV_per_atom": 200, "magnetic_order": "none"}, "notes_on_the_results": {"notes": ["Electrons, whose edge lies at the zone-boundary point k = (0, 1, 0): 0.38 mₑ along c, 23.1 along b and 63 normal to the bc plane, with a harmonic mean of 1.12. Their density-of-states mass, with all bands and valleys, is 3.57 mₑ. At the edge's own wavevector, the next band lies 1.54 eV higher. Among the states within 0.1 eV of the edge, that vertical distance falls to about 1.35 eV.", "Holes, whose edge lies at the zone-boundary point k = (0, 1, 0): 0.41 mₑ along c, 82 along b and 230 normal to the bc plane, with a harmonic mean of 1.22. Their density-of-states mass, with all bands and valleys, is 3.72 mₑ. At the edge's own wavevector, the next band lies 0.70 eV lower. Among the states within 0.1 eV of the edge, that vertical distance falls to about 0.62 eV.", "The remaining notes are on the crystal's structure and ground state.", "Its volume ends 8% smaller than in the measured structure from which it began. The calculation leaves out thermal and zero-point expansion."]}, "run_times": {"this_property": ["r²SCAN+rVV10 single point with band energies, 7 runs (76 atoms, 16 k-points): from 22 s (bands at 1 k-point) to 2.3 min (bands at 255 k-points) on 16 vCPUs, summing to 9.2 min.", "BoltzTraP2, band interpolation and Boltzmann transport (76 atoms, 2 bands, 630 irreducible k-points): 6 s on 4 vCPUs (AMD EPYC).", "Together these used 2.4 vCPU-hours."]}}